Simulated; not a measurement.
{"formula": "Ra2Cu(PO4)2", "space_group": "C2/m", "property": "magnetic ground state among collinear orders", "method": {"name": "r²SCAN+U (U = 3 eV on Cu)", "program": "dft", "known_error": "It can choose the wrong order, or give one to a crystal that really has none, and on three antiferromagnets of divalent Cu in our tests, r²SCAN with a U made the strongest coupling 1.3 to 1.9 times the measured one."}, "notes": ["The moments are spins alone, and a site's is that within a sphere whose radius is about 0.4 of its atom's shortest bond.", "A label such as O3 counts that element's sites, in the structure's order.", "The values with spin–orbit coupling rest on a further run, with no atom moved and the spins started along c. All the others leave it out.", "Nearly all the compounds of Ra from which the hull is built are copies of like elements' compounds, so a missing competing phase is likelier than usual.", "In our tests on ten oxides and oxychlorides of divalent Cu, the gap in r²SCAN with a U missed measured ones by 0.4 eV on average, and was from 1.0 too narrow to 0.4 too wide."], "caution": "Some of these results are doubtful; see the notes after them.", "structure": {"cell": {"a": 12.573, "b": 5.175, "c": 7.048, "beta": 105.47}, "sites": [["Ra", "4i", 0.3255, 0, 0.2851], ["Cu", "2a", 0, 0, 0], ["P", "4i", 0.3716, 0, 0.8013], ["O", "4i", 0.253, 0, 0.6653], ["O", "4i", 0.4548, 0, 0.6801], ["O", "8j", 0.1176, 0.2568, 0.0634]], "relaxed_in": "r²SCAN+U (U = 3 eV on Cu)", "starting_structure": "a guess, made by putting other elements into another crystal's structure, with its cell estimated from like compounds, by learned potentials and a fit to DFT's volumes"}, "values": {"magnetic_order": "antiferromagnetic", "kind_of_order_is_decided_in_this_method": true, "net_moment_μB_per_formula_unit": 0.0, "site_moments_μB": {"Cu": [0.72, -0.72], "O3": [0.05, -0.05]}, "with_spin_orbit": {"sizes_of_spin_moments_μB": {"Cu": 0.72}}, "without_it_on_the_same_k_points": {"sizes_of_spin_moments_μB": {"Cu": 0.72}}, "list_of_orders": [{"order": "the ground state's order (spins opposed in all of the Cu–Cu pairs at 5.17 Å, half at 6.80 Å and all at 7.05 Å)", "energy_meV_per_magnetic_atom": -9.7}, {"order": "spins opposed in all of the Cu–Cu pairs at 5.17 Å, half at 6.80 Å and none at 7.05 Å", "energy_meV_per_magnetic_atom": -9.7}, {"order": "spins opposed in none of the Cu–Cu pairs at 5.17 Å, all at 6.80 Å and none at 7.05 Å", "energy_meV_per_magnetic_atom": -0.1}, {"order": "spins opposed in none of the Cu–Cu pairs at 5.17 Å, all at 6.80 Å and all at 7.05 Å", "energy_meV_per_magnetic_atom": -0.1}, {"order": "parallel spins", "energy_meV_per_magnetic_atom": 0}]}, "ground_state": {"method": "r²SCAN+U", "program": "dft", "energy_above_hull_meV_per_atom": 0}, "notes_on_the_results": {"notes": ["By their coarse meshes of k-points, the list's energies can be several meV off.", "Spins are opposed in all of the Cu–Cu pairs at 5.17 Å and in half at 6.80 Å. The spins form alternating (1 1 −1) layers, 4.1 Å apart.", "This is the lowest state found from seven collinear starts. The list's distances and energies, per Cu, are from rougher runs with fewer k-points, on the structure relaxed from parallel spins. With the full k-points, and relaxed only where that promised a gain, this state lies 9.7 meV per Cu below parallel spins. Relaxing this order promised next to no gain, so its structure is the one to which the parallel start relaxed. The list leaves out further states, from 0.0 up.", "The electrons with a U may settle in several states, and this is the lowest that a search found in this cell."]}}